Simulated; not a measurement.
{"formula": "BaRh5Si3", "space_group": "Cmcm", "property": "plasma frequency and Fermi velocity", "method": {"name": "r²SCAN", "program": "The DFT code and BoltzTraP2 26.3.1", "known_error": "In our tests on 28 metals, its plasma frequencies missed the measured ones by 13% in the median and were mostly too high, most of all in the magnets Fe and FeSn, at 1.7 and 2.6 times the measured."}, "notes": ["BoltzTraP2 interpolated the bands from 2294 irreducible k-points. The sums over the Fermi surface are at 300 K, without spin–orbit coupling. The plasma frequency is Drude's, unscreened. All electrons are taken to have one mean free path λ, which isn't calculated. Correlations that make electrons heavier are left out."], "values": {"plasma_frequency_eV": 2.71, "rms_fermi_velocity_1e5_m_per_s": 2.37, "resistivity_times_mean_free_path_1e-16_ohm_m2": 18.0, "lowest_plasma_frequency_eV": 2.21, "highest_plasma_frequency_eV": 3.2, "resistivity_times_mean_free_path_along_best_axis_1e-16_ohm_m2": 14.1, "resistivity_times_mean_free_path_along_worst_axis_1e-16_ohm_m2": 24.5}, "structure": {"cell": {"a": 3.923, "b": 12.564, "c": 12.382}, "sites": [["Ba", "4c", 0, 0.1715, 0.25], ["Rh", "4a", 0, 0, 0], ["Rh", "8f", 0, 0.1984, 0.5659], ["Rh", "8f", 0, 0.4504, 0.1439], ["Si", "4c", 0, 0.9004, 0.25], ["Si", "8f", 0, 0.3811, 0.5315]], "relaxed_in": "r²SCAN", "starting_structure": "a calculated one from the Alexandria database"}, "ground_state": {"method": "r²SCAN", "program": "dft", "energy_above_hull_meV_per_atom": 94, "magnetic_order": "none"}, "notes_on_the_results": {"notes": ["The plasma frequency is 3.20 eV along a, 2.63 along c and 2.21 along b, with a root mean square of 2.71. On their own k-mesh, these sums have 0.85 states per eV and atom at the Fermi level.", "The resistivity times λ is 14.1 × 10⁻¹⁶ Ω m² along a, 18.2 along c and 24.5 along b, with a harmonic mean of 18.0."]}, "run_times": {"this_property": ["r²SCAN single point with band energies, 12 runs (18 atoms, 180 k-points): from 17 s (bands at 66 k-points) to 1.9 min (bands at 764 k-points) on 16 vCPUs (Intel Xeon), summing to 13 min.", "BoltzTraP2, band interpolation and Boltzmann transport, 5 runs (18 atoms, 9 bands): from 3 s (66 irreducible k-points) to 27 s (2,294 irreducible k-points) on 4 vCPUs, summing to 41 s.", "Together these used 3.5 vCPU-hours."]}}